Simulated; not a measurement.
{"formula": "KCuTiBr6", "space_group": "C2", "property": "effective masses", "method": {"name": "r²SCAN+rVV10 without spin–orbit coupling or phonons, as the bare bands' conductivity masses, averaged over each edge's carriers at 300 K", "program": "The DFT code and BoltzTraP2 26.3.1"}, "notes": ["A carrier's mass is the harmonic mean over directions.", "The distance to the next band is the least at one k-point, among the states within 0.1 eV of the edge.", "Values are capped at 50 mₑ. A heavier mass is only rough, and the interpolation's noise can make it far too light.", "Coordinates of k are in the reciprocal axes of the conventional cell.", "The remaining notes are on the crystal's structure and ground state.", "r²SCAN binds monovalent Cu in halides too weakly against divalent Cu and the metal, by 0.3 to 0.5 eV for each Cu atom in our tests against measurement. So it makes the real CuCl, CuBr and CuI unstable, and halides with less Cu too stable.", "r²SCAN+rVV10 puts Cu's and Ag's filled d levels too high, so such a compound's gap is typically 1 to 2 eV too narrow, and can close."], "caution": "Some of these results are doubtful; see the notes after them.", "values": {"electron_mass_mₑ": 7.6, "electron_masses_by_direction_mₑ": {"at 3° from the normal to the bc plane": 4.2, "along b": 9.4, "at 3° from c": 20}, "electron_density_of_states_mass_mₑ": 13, "effective_density_of_conduction_states_at_300_K_per_cm3": 1.1e+21, "conduction_bottom_at": "zone-boundary point k = (0.5, 0.5, 0)", "distance_to_the_next_conduction_band_eV": 0.01, "hole_mass_mₑ": 2.8, "hole_masses_by_direction_mₑ": {"along b": 1.1, "along a": 8.6, "normal to the ab plane": "over 50"}, "hole_density_of_states_mass_mₑ": 5.9, "effective_density_of_valence_states_at_300_K_per_cm3": 3.6e+20, "valence_top_at": "zone-boundary point k = (0, 0, 0.5)", "distance_to_the_next_valence_band_eV": 0.03}, "structure": {"cell": {"a": 6.344, "b": 12.512, "c": 6.942, "beta": 97.52}, "sites": [["K", "2a", 0, 0, 0], ["Cu", "2b", 0, 0.4261, 0.5], ["Ti", "2b", 0, 0.6926, 0.5], ["Br", "4c", 0.1765, 0.5531, 0.3106], ["Br", "4c", 0.2013, 0.8358, 0.3227], ["Br", "4c", 0.2097, 0.209, 0.2308]], "relaxed_in": "r²SCAN+rVV10", "starting_structure": "a calculated one from the Alexandria database"}, "ground_state": {"method": "r²SCAN+rVV10", "program": "dft", "energy_above_hull_meV_per_atom": 55, "magnetic_order": "none"}, "notes_on_the_results": {"notes": ["Holes, whose edge lies at the zone-boundary point k = (0, 0, 0.5): 1.06 mₑ along b, 8.61 along a and 190 normal to the ab plane, with a harmonic mean of 2.83. Their density-of-states mass, with all bands and valleys, is 5.94 mₑ. At the edge's own wavevector, the next band lies 0.19 eV lower. Among the states within 0.1 eV of the edge, that vertical distance falls to about 0.03 eV.", "HSE06 puts the valence top at Γ, so the holes' masses may differ from these.", "The gap of these bands, 0.84 eV, is well under HSE06's with spin–orbit coupling, 1.81, so their edges may be other states than the real ones, or have other shapes."], "on_the_method": {"known_error": "We have no test on bands as narrow as its electrons', whose masses depend strongly on the functional, and whose real carriers often hop as small polarons."}}, "run_times": {"this_property": ["r²SCAN+rVV10 single point with band energies, 5 runs (9 atoms, 90 k-points): from 20 s (bands at 320 k-points) to 29 s (bands at 295 k-points) on 16 vCPUs (Intel Xeon), summing to 2.0 min.", "BoltzTraP2, band interpolation and Boltzmann transport (9 atoms, 6 bands, 579 irreducible k-points): 7 s on 4 vCPUs (AMD EPYC).", "Together these used 33 vCPU-minutes."]}}